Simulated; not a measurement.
{"formula": "RbFe2F6", "space_group": "Pnma", "property": "magnetic ordering temperature, exchange couplings and magnons", "method": {"name": "r²SCAN+U (U = 2.5 eV on Fe) fit to collinear orders' energies, with a classical Monte Carlo", "program": "The DFT code and UppASD 6.0.2", "known_error": "On oxides and fluorides with a U it was mostly too low, and came within a quarter of the measured ordering temperature for 7 of 9 in our first test but only 1 of 11 in a second, where it gave 0.1 to 2 times the measured one, and it was far too high for a ferromagnetic iodide."}, "notes": ["These values belong to the calculated collinear order, which may well not be the real one, and another order would have others.", "The couplings are from the energies of collinear orders, with the relaxed crystal held. 12 runs were made, in cells of up to 72 atoms. The k-meshes have 24 to 36 points.", "The model leaves out anisotropy, which can hold a collinear order against a small gain.", "The Curie–Weiss temperature is much rougher than an ordering temperature, and can have the wrong sign where couplings compete.", "A coupling's neighbours are the number of such pairs that an atom of its first site has, on average.", "With a U the couplings and magnons may still be too strong. Classical spins order too low, which can hide that in the temperature.", "An element's sites are numbered as they come in the structure.", "The remaining notes are on the crystal's structure and ground state.", "In our tests on five chlorides and bromides, the gap in r²SCAN with a U was up to 1.5 eV too narrow. We have tested no fluoride, whose gap may be several eV too narrow.", "r²SCAN+U can choose the wrong magnetic order, or give one to a crystal that really has none."], "caution": "Some of these results are doubtful; see the notes after them.", "values": {"neel_temperature_K": null, "mean_field_temperature_K": null, "curie_weiss_temperature_K": -188, "model_keeps_the_order": false, "magnon_bandwidth_meV": null, "mean_spins_with_what_they_induce_μB": {"Fe1": 5.0, "Fe2": 4.0}, "chief_couplings": [{"pair": "Fe2–Fe2", "distance_Å": 3.51, "neighbours": 2, "spins": "opposed", "J_meV": -5.3}, {"pair": "Fe2–Fe2", "distance_Å": 6.35, "neighbours": 4, "spins": "parallel", "J_meV": -0.03}, {"pair": "Fe1–Fe2", "distance_Å": 3.6, "neighbours": 2, "spins": "half opposed", "J_meV": -3.9}, {"pair": "Fe1–Fe2", "distance_Å": 3.65, "neighbours": 2, "spins": "half opposed", "J_meV": -7.3}, {"pair": "Fe1–Fe2", "distance_Å": 5.73, "neighbours": 2, "spins": "half opposed", "J_meV": -0.05}, {"pair": "Fe1–Fe1", "distance_Å": 3.73, "neighbours": 2, "spins": "opposed", "J_meV": -18.3}, {"pair": "Fe1–Fe1", "distance_Å": 6.16, "neighbours": 4, "spins": "opposed", "J_meV": -0.07}]}, "measured": ["The measured magnetic order is antiferromagnetic, at low temperature (quoted by Liu et al., Journal of Physics Condensed Matter, 2017).", "The measured Néel temperature is 16 K, from the magnetic susceptibility, on a powder (Kim, thesis, 2014).", "The measured Weiss temperature is −272 K, from the magnetic susceptibility, on a powder (Kim, thesis, 2014).", "A real order can be non-collinear, or repeat over a longer distance than any of the few arrangements that are calculated.", "A measured Weiss temperature is the intercept of a fit, and depends on the range that is fitted and on the crystal field as well as on the exchange.", "Measured: Curie-Weiss temperature -272 K (from the magnetic susceptibility, on a powder)."], "structure": {"cell": {"a": 6.973, "b": 7.469, "c": 10.166}, "sites": [["Rb", "4c", 0.0061, 0.25, 0.3786], ["Fe", "4a", 0, 0, 0], ["Fe", "4c", 0.2005, 0.25, 0.7299], ["F", "4c", 0.0682, 0.25, 0.0343], ["F", "4c", 0.4309, 0.25, 0.8404], ["F", "8d", 0.1212, 0.0094, 0.8302], ["F", "8d", 0.2429, 0.5644, 0.0776]], "relaxed_in": "r²SCAN+U (U = 2.5 eV on Fe)", "starting_structure": "a measured one from the Crystallography Open Database"}, "ground_state": {"method": "r²SCAN+U", "program": "dft", "energy_above_hull_meV_per_atom": 0, "magnetic_order": "antiferromagnetic"}, "notes_on_the_results": {"notes": ["They are fitted to E = −Σ J e·e over pairs of unit vectors, so a positive J favours parallel spins. There are 7 couplings, out to 6.3 Å, which take in those of longer bonds. The fit misses the energies by 0.01 meV per spin, where those energies span 35 meV per spin.", "All of one atom's couplings add up to: Fe1 +36.8, Fe2 +10.5 meV. In such a sum each counts as positive where it favours this order. In the model, parallel spins lie 35 meV per spin above this order, with the structure held.", "Cooled in UppASD, the model ends in a spiral or canted state, 0.22 meV per spin below this order. That gain is 1.8% of the cooled state's energy. In that state the Fe1–Fe2 pairs at 3.65 Å that are parallel in this order have a mean cosine of −0.09, and the Fe1–Fe2 pairs at 3.65 Å that are opposed in this order have a mean cosine of −0.09.", "In a classical Monte Carlo (UppASD) the cooled state orders at 13 K, against 143 K in mean field. Since that state isn't the collinear order that was calculated, neither of its temperatures is given as a value. Many other orders have almost the same energy, and the order in which the simulated sample began may only be frozen in, so the Monte Carlo's figure is an upper bound.", "With the same couplings, quantum spins that all had one S would have mean-field and Curie–Weiss temperatures (S + 1)/S times as large as these classical ones. But the model's moments differ in size, and if the real spins do too, no such factor holds."]}, "run_times": {"this_property": ["r²SCAN+U single point, 12 runs (spin-polarised): from 21 s (36 atoms, 36 k-points) to 63 s (72 atoms, 24 k-points) on 16 vCPUs (AMD EPYC), summing to 7.9 min.", "UppASD, classical Heisenberg Monte Carlo temperature scan with the model's ground state (8 spins and 48 couplings per cell, supercells of some thousands of spins): 60 s on 16 vCPUs (Intel Xeon).", "Together these used 2.4 vCPU-hours."]}}